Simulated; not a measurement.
{"formula": "PdH", "space_group": "Fm-3m", "property": "optical response and colour of a metal", "method": {"name": "r²SCAN", "program": "dft", "known_error": "In our tests on 21 metals, its reflectance near 633 nm missed the measured one by 4 percentage points in the median, but by 19 to 28 in copper, TiN and AuAl₂, and in an earlier test by 38 in VN."}, "notes": ["The spectrum is that of independent particles, without local fields or spin–orbit coupling. The free electrons' damping isn't calculated, but taken as 0.1 eV. The transitions between bands are smeared by 0.1 eV, and their lifetimes, which would smooth peaks and dips, are left out.", "A reflectance is a flat surface's at normal incidence, and the colour is that of its mirror reflection in daylight. They and ε are means over polarisations. The film is free-standing and has that mean ε, and the sunlight is AM1.5G. The sphere is far smaller than the wavelength, and a value for a range is a mean over photon energy.", "The lowest plasmon is taken as the first energy at which ε₁ rises through zero with an ε₂ under 2, or under 5 if that zero is sharp. The strongest peak of energy loss can lie far higher. Over 8 eV ε₁ often grazes zero, so the plasmon can be many eV wide, and another zero could have counted. Its energy hasn't been tested against measurement.", "The remaining notes are on the crystal's structure and ground state.", "A real form can lie above another if it is made at high pressure or temperature. DFT can also misrank two forms, as r²SCAN puts rutile above anatase, and hcp Co above bcc.", "The competing phase PdH in space group F-43m has its ions in tetrahedra, and isn't the usual form, which is rock salt."], "structure": {"cell": {"a": 4.101}, "sites": [["Pd", "4a", 0, 0, 0], ["H", "4b", 0.5, 0.5, 0.5]], "relaxed_in": "r²SCAN", "starting_structure": "a measured one from the Crystallography Open Database"}, "values": {"unscreened_plasma_energy_of_free_electrons_eV": 6.76, "lowest_plasmon_eV": 16.34, "interband_onset_eV": 0.78, "reflectance_percent": {"450 nm": 40, "550 nm": 50, "633 nm": 58, "650 nm": 59}, "permittivity_at_633_nm": {"ε1": -6.0, "ε2": 10}, "interband_ε2": {"0.5 eV": 0.0, "0.75 eV": 0.45, "1 eV": 11, "1.25 eV": 15, "1.5 eV": 13, "2 eV": 9.2, "3 eV": 7.0, "5 eV": 3.0}, "plasmonic_quality_−ε1/ε2_at_633_nm": 0.6, "colour_CIELAB": {"L*": 77, "a*": 2, "b*": 11, "C*": 12}, "sunlight_absorbed_by_an_opaque_piece_percent": 37, "daylight_through_a_10_nm_film_percent": 43, "absorption_of_a_small_sphere_in_water_um2_per_um3": {"400 to 700 nm": 30, "700 to 1350 nm": 7.1}, "mean_interband_ε2_from_800_to_2500_nm": 8.3}, "ground_state": {"method": "r²SCAN", "program": "dft", "energy_above_hull_meV_per_atom": 51, "magnetic_order": "none"}, "notes_on_the_results": {"notes": ["The mean ε₁ first rises through zero at 2.97 eV, but with an ε₂ of 7.1 that is too damped to count as a plasmon. The lowest zero that is sharp, or has little loss, is the plasmon at 16.34 eV.", "Up to 8 eV, the mean ε₂ of the transitions between bands has local peaks of 15 at 1.2 eV and 3.5 at 5.3 eV. It first reaches 1 at 0.78 eV. A clear window, in which it stays under 1 just above the plasmon, is looked for only where the plasmon lies under 5 eV.", "Between 0.5 and 5 eV, a small sphere of it in water absorbs with its most prominent peak at 4.22 eV, where its cross-section for each volume is 73 μm² per μm³ and ε is −0.58 + 4.1i. The sphere's plasmon needs ε₁ near −3.5 and a small ε₂.", "The remaining notes are on the crystal's structure and ground state.", "The crystal lies 51 meV per atom above another structure of this formula, one from OQMD in space group F-43m."]}, "run_times": {"this_property": ["r²SCAN single point with independent-particle optics (2 atoms, 15×15×15 k-mesh, 13 empty bands): 13 s on 4 vCPUs (AMD EPYC)."]}}